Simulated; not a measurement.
{"formula": "InGa7As8", "space_group": "F-43m", "property": "infrared spectrum", "method": {"name": "r²SCAN, from the harmonic vibrations at Γ and the Born charges", "program": "dft", "known_error": "In our tests of r²SCAN on 200 measured infrared and Raman lines of 41 crystals, half of the frequencies were within 1.6% and nine in ten within 7%, soft ones worst, but no intensity was compared with a measurement."}, "notes": ["By symmetry, the optical modes are 3A1 + 3E, seen in Raman spectra alone; 8T2, seen in both Raman and infrared spectra; and 4T1, seen in neither.", "Only a few kinds of bond are examined in naming a mode's motion, so it may also stretch others.", "The lines are at their harmonic, transverse frequencies. Stability away from Γ wasn't calculated. Intensities are areas, averaged over directions and for a mole of the formula as it's written. A relative one has the largest as 100, and is null where symmetry forbids the line. Only the main shares of the kinetic energy are given."], "values": {"infrared_active_lines": 8, "strongest_line_cm-1": 259, "its_intensity_km_per_mol": 2924, "total_intensity_km_per_mol": 3111, "highest_polar_longitudinal_frequency_cm-1": 280, "lines": [{"frequency_cm-1": 55, "symmetry": "T2", "relative_intensity": 0, "raman_active": true, "kinetic_energy": "As 40%, In 39%, Ga 21%"}, {"frequency_cm-1": 62, "symmetry": "E", "relative_intensity": null, "raman_active": true, "kinetic_energy": "Ga 50%, As 50%"}, {"frequency_cm-1": 62, "symmetry": "T1", "relative_intensity": null, "raman_active": false, "kinetic_energy": "Ga 51%, As 49%"}, {"frequency_cm-1": 78, "symmetry": "T2", "relative_intensity": 0, "raman_active": true, "kinetic_energy": "Ga 53%, As 42%"}, {"frequency_cm-1": 81, "symmetry": "T1", "relative_intensity": null, "raman_active": false, "kinetic_energy": "Ga 59%, As 41%"}, {"frequency_cm-1": 199, "symmetry": "T2", "relative_intensity": 0, "raman_active": true, "kinetic_energy": "Ga 44%, As 41%"}, {"frequency_cm-1": 207, "symmetry": "A1", "relative_intensity": null, "raman_active": true, "kinetic_energy": "As 52%, Ga 48%"}, {"frequency_cm-1": 215, "symmetry": "E", "relative_intensity": null, "raman_active": true, "kinetic_energy": "As 99%"}, {"frequency_cm-1": 218, "symmetry": "A1", "relative_intensity": null, "raman_active": true, "kinetic_energy": "As 82%, Ga 18%"}, {"frequency_cm-1": 225, "symmetry": "T2", "relative_intensity": 2, "raman_active": true, "kinetic_energy": "As 51%, Ga 35%"}, {"frequency_cm-1": 227, "symmetry": "T2", "relative_intensity": 0, "raman_active": true, "kinetic_energy": "Ga 81%, As 16%", "motion": "stretches Ga–As"}, {"frequency_cm-1": 237, "symmetry": "A1", "relative_intensity": null, "raman_active": true, "kinetic_energy": "As 66%, Ga 34%"}, {"frequency_cm-1": 238, "symmetry": "T1", "relative_intensity": null, "raman_active": false, "kinetic_energy": "As 58%, Ga 42%", "motion": "stretches Ga–As"}, {"frequency_cm-1": 244, "symmetry": "T2", "relative_intensity": 3, "raman_active": true, "kinetic_energy": "As 57%, Ga 41%", "motion": "stretches Ga–As"}, {"frequency_cm-1": 249, "symmetry": "T2", "relative_intensity": 0, "raman_active": true, "kinetic_energy": "As 54%, Ga 34%"}, {"frequency_cm-1": 253, "symmetry": "T1", "relative_intensity": null, "raman_active": false, "kinetic_energy": "As 52%, Ga 48%", "motion": "stretches Ga–As"}, {"frequency_cm-1": 254, "symmetry": "E", "relative_intensity": null, "raman_active": true, "kinetic_energy": "As 51%, Ga 49%", "motion": "stretches Ga–As"}, {"frequency_cm-1": 259, "symmetry": "T2", "relative_intensity": 100, "raman_active": true, "kinetic_energy": "Ga 51%, As 48%", "motion": "stretches Ga–As"}]}, "structure": {"cell": {"a": 11.448}, "sites": [["In", "4a", 0, 0, 0], ["Ga", "4b", 0.5, 0.5, 0.5], ["Ga", "24g", 0.0001, 0.25, 0.25], ["As", "16e", 0.1298, 0.1298, 0.1298], ["As", "16e", 0.625, 0.625, 0.625]], "relaxed_in": "r²SCAN", "starting_structure": "an ordered model of a disordered alloy, made by putting other elements into a structure from the Materials Project or the Crystallography Open Database and relaxing it with the learned potential PET-OMat"}, "ground_state": {"method": "r²SCAN", "program": "dft", "energy_above_hull_meV_per_atom": 14, "magnetic_order": "none"}, "notes_on_the_results": {"notes": ["The Born charges, as means over directions and each element's atoms, are 2.33 for In, 2.20 for Ga and −2.22 for As. A flat surface's strongest phonon polariton, at which the permittivity is −1, lies at 278 cm⁻¹.", "The remaining notes are on the crystal's structure and ground state.", "At its size, the gap in r²SCAN is typically 20 to 40% too narrow, by our tests, and can be under half the real one."]}, "run_times": {"this_property": ["r²SCAN DFPT Γ-point phonons, permittivity and Born charges with their ground state (16 atoms, 5×5×5 k-mesh, further k-points of its own for the field's response): 1.9 min on 16 vCPUs (AMD EPYC)."]}}